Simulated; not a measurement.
{"formula": "Fe5Ge", "space_group": "P-3m1", "property": "magnetic moments under pressure", "method": {"name": "r²SCAN, from cells of slightly less and more volume with the shape and atoms relaxed, at 0 K", "program": "dft", "known_error": "In our tests of r²SCAN on three strongly magnetic metals, the net moment's fall with pressure was within 12% of the measured one in two of them, but three times too small in YFe₂, and in 29 crystals whose d ln m/d ln V was 1 or more, another meta-GGA found no magnetic order in half, and typically differed by a factor of two in the rest."}, "notes": ["The remaining notes are on the crystal's structure and ground state.", "r²SCAN puts the magnetic metals Cr, Fe and Co too low in energy beside many of their compounds, so one that has been made can seem unstable, most of all where that element is among its competing phases.", "r²SCAN can give a metal moments that are too large, or that the real one lacks, and can choose the wrong order."], "caution": "Some of these results are doubtful; see the notes after them.", "structure": {"cell": {"a": 4.07, "c": 5.004}, "sites": [["Fe", "1a", 0, 0, 0], ["Fe", "2d", "1/3", "2/3", 0.1737], ["Fe", "2d", "1/3", "2/3", 0.682], ["Ge", "1b", 0, 0, 0.5]], "relaxed_in": "r²SCAN", "starting_structure": "a calculated one from the Open Quantum Materials Database"}, "values": {"log_moment_slope_with_log_volume": 0.57, "hydrostatic_bulk_modulus_GPa": 173}, "ground_state": {"method": "r²SCAN", "program": "dft", "energy_above_hull_meV_per_atom": 7, "magnetic_order": "ferromagnetic"}, "notes_on_the_results": {"notes": ["With 2% less and more volume (steps of 0.02 in ln V), and the shape and atoms relaxed, in the same magnetic order, the pressure changes by +3.63 and −3.29 GPa, which is a bulk modulus of 173 GPa. Each 1% of volume changes a by 0.34% and c by 0.31%.", "The integral of the spin density's size, which is 2.37 μB per atom, changes by −1.13% when squeezed and by +1.16% when stretched, so d ln m/d ln V is 0.57. The net moment changes by −0.118 and +0.122 μB per formula unit.", "Its elastic constants give a hydrostatic bulk modulus of 164 GPa instead, so the modulus and any slopes are rough."]}, "run_times": {"this_property": ["r²SCAN relaxation in a fixed cell, 7 runs (6 atoms, 1,152 k-points, spin-polarised): from 8 s (1 step) to 14 s (3 steps) on 16 vCPUs (AMD EPYC), summing to 76 s."]}}